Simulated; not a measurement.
{"formula": "BiPaMoO6", "space_group": "P-31c", "property": "Bader charges", "method": {"name": "r²SCAN, with Bader's analysis of the density", "program": "our DFT code", "known_error": "In our tests on over 100 crystals, our DFT code's and VASP's mean charges of an element differed by 0.01 e in the median, and by about 0.3 e at most, in perchlorates, where our DFT code's match a calculation with all the electrons."}, "notes": ["A Bader charge is not an oxidation state: in a salt it's usually smaller, and in an alloy it also counts how the atoms share the space.", "Our own script averages the atoms' charges, and gives any maximum of the density on a bond between two like atoms of a non-metal or metalloid to those atoms.", "The values leave out spin–orbit coupling.", "The remaining notes are on the crystal's structure and ground state.", "Few compounds of Pa have been made, so a missing competing phase is likelier than usual.", "The ground state's two gaps alone don't show whether spin–orbit coupling has inverted the bands.", "With spin–orbit coupling a gap in r²SCAN is usually too narrow, unless the bands are inverted, so it needn't be nearer the real one than the gap without.", "r²SCAN can choose the wrong magnetic order, or give one to a crystal that really has none."], "caution": "The crystal's structure or ground state is in some doubt; see the notes after the results.", "values": {"mean_charges_e": {"Bi": 2.03, "Pa": 2.91, "Mo": 2.3, "O": -1.21}, "mean_basin_volumes_Å3": {"Bi": 18.5, "Pa": 16.1, "Mo": 10.5, "O": 14.4}}, "structure": {"cell": {"a": 5.562, "c": 9.816}, "sites": [["Bi", "2b", 0, 0, 0], ["Pa", "2c", "1/3", "2/3", 0.25], ["Mo", "2d", "2/3", "1/3", 0.25], ["O", "12i", 0.0214, 0.3658, 0.6374]], "relaxed_in": "r²SCAN", "starting_structure": "a calculated one from the Alexandria database"}, "ground_state": {"method": "r²SCAN", "program": "our DFT code", "energy_above_hull_meV_per_atom": 174, "magnetic_order": "antiferromagnetic"}, "notes_on_the_results": {"notes": ["The remaining notes are on the crystal's structure and ground state.", "Without a U, the gap in r²SCAN of a compound with moments on an open d shell can be several times too narrow."]}, "run_times": {"this_property": ["Our DFT code, r²SCAN single point with Bader charges (18 atoms, 196 k-points, spin-polarised): 25 s on 16 vCPUs (Intel Xeon)."]}}